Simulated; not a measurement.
{"formula": "Bi2MoO6", "space_group": "Cmce", "property": "orbital make-up of the electronic states", "method": {"name": "r²SCAN, with Löwdin's projections of the states", "program": "our DFT code", "known_error": "In our tests on 61 crystals, our DFT code and VASP agreed within 0.05 eV on a centre and 1 point on a share nine times in ten, but another choice of orbitals often changes a share by 10 to 60% of itself, and typically moves a centre by 0.1 eV, or by 0.3 for an early metal's d and 0.7 for a metal's p."}, "notes": ["Our DFT code projects the states on free atoms' orbitals, made orthogonal by Löwdin's method, and our own script averages over energy, so counts and shares are approximate.", "A shell's centre is the mean energy of the middle 80% of its filled states, over all its element's atoms, and its marks are the means around their 10% and 90% points. Its count includes its share of the bonds, so a formally empty shell has one too.", "What a shell has below the lowest energy that is counted, as in the 2s bands of N, O and F, is left out, so its count can be short.", "Energies are from the valence-band top, and states are counted down to −12 eV, or −17 for Bi 6s. A shell may have gaps between its marks, so its centre is a mean and needn't be a level. Weight in a distant band can pull a mark far out, and the centre too.", "The shares of the highest filled and the lowest empty state are means over any states that are degenerate with them. Those within 0.3 eV can differ, since a flatter band nearby can outweigh that state.", "The rest of the states lies in shells that aren't named, such as most elements' outer s, or in no orbital, as between the atoms. Most metals' empty p shells aren't projected on, so their neighbours' counts and shares take in part of that weight.", "These states are calculated without spin–orbit coupling, which would split Bi 6p.", "The remaining notes are on the crystal's structure and ground state.", "A real form can lie above another if it is made at high pressure or temperature. DFT can also misrank two forms, as r²SCAN puts rutile above anatase, and hcp Co above bcc.", "The ground state's two gaps alone don't show whether spin–orbit coupling has inverted the bands."], "caution": "The crystal's structure or ground state is in some doubt; see the notes after the results.", "structure": {"cell": {"a": 5.374, "b": 16.633, "c": 5.387}, "sites": [["Bi", "8f", 0, 0.1726, 0.4769], ["Mo", "4a", 0, 0, 0], ["O", "8e", 0.25, 0.2499, 0.25], ["O", "8e", 0.25, 0.4813, 0.25], ["O", "8f", 0, 0.1099, 0.0767]], "relaxed_in": "r²SCAN", "starting_structure": "a calculated one from the Materials Project"}, "values": {"filled_shells": {"Bi 6s": {"electrons_per_atom": 1.8, "centre_eV": -7.98, "lower_mark_eV": -9.8, "upper_mark_eV": -0.9}, "Bi 6p": {"electrons_per_atom": 1.3, "centre_eV": -3.32, "lower_mark_eV": -5.2, "upper_mark_eV": -1.1}, "Mo 4d": {"electrons_per_atom": 3.3, "centre_eV": -4.37, "lower_mark_eV": -6.2, "upper_mark_eV": -2.3}, "O 2p": {"electrons_per_atom": 4.9, "centre_eV": -2.46, "lower_mark_eV": -5.4, "upper_mark_eV": -0.5}}, "shares_within_0.3_eV_of_the_valence_band_top_percent": {"O 2p": 82, "Bi 6s": 10, "Bi 6p": 4, "Mo 4d": 1, "the rest": 2}, "shares_within_0.3_eV_of_the_conduction_band_bottom_percent": {"Mo 4d": 78, "O 2p": 19, "Bi 6p": 1, "Bi 6s": 1, "the rest": 1}, "shares_of_the_highest_filled_state_percent": {"O 2p": 80, "Bi 6s": 12, "Bi 6p": 5, "Mo 4d": 1, "the rest": 2}, "shares_of_the_lowest_empty_state_percent": {"Mo 4d": 84, "O 2p": 13, "Bi 6p": 1, "the rest": 1}}, "ground_state": {"method": "r²SCAN", "program": "our DFT code", "energy_above_hull_meV_per_atom": 59, "magnetic_order": "none"}, "notes_on_the_results": {"notes": ["The remaining notes are on the crystal's structure and ground state.", "The crystal lies 59 meV per atom above another structure of this formula, a measured one (COD 9011351) in space group Pca2_1.", "In r²SCAN, a gap as narrow as this crystal's is often half the real one, or less."]}, "run_times": {"this_property": ["Our DFT code, r²SCAN single point with density of states (18 atoms, 6×6×6 k-mesh, 11×11×11 k-mesh for the density of states): 35 s on 16 vCPUs (AMD EPYC)."]}}